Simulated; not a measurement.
{"formula": "RbPu3I8", "space_group": "R-3m", "property": "magnetic ordering temperature, exchange couplings and magnons", "method": {"name": "r²SCAN linear response, with a classical Monte Carlo", "program": "The DFT code and UppASD 6.0.2", "known_error": "Our tests had too few crystals with such spins to give its error, but a weak ferromagnet's temperature can be over ten times too high."}, "notes": ["These values belong to the calculated collinear order, which may well not be the real one, and another order would have others.", "The spins are turned slightly, with all the electrons free to relax, and the energy is mapped on E = −Σ J e·e over pairs of unit vectors, so a positive J favours parallel spins.", "The response is on a k-mesh of 243 points, with 132 empty bands and a smearing of 0.1 eV.", "The Curie–Weiss temperature is much rougher than an ordering temperature, and can have the wrong sign where couplings compete.", "The remaining notes are on the crystal's structure and ground state.", "A partly filled 5f shell has several states in r²SCAN, and a calculation can end in one that is up to 0.1 eV per atom above the lowest, with another gap and another ranking of the magnetic orders. In our tests, r²SCAN's volumes for metals with moments on plutonium ran from 6% too small to 10% too large. In our tests, r²SCAN put plutonium's dihalides, Pu₂Cl₅ and Pu₂Br₅ 50 to 150 meV per atom below mixtures of the metal and the trihalide. That is doubtful, since a study of the phase diagram of Pu and PuCl₃ found no lower chloride (Los Alamos report LADC-5728).", "The ground state's moments on plutonium are the spins alone, without the orbital moments that spin–orbit coupling brings. The real moments on plutonium, and their order, may be quite different, and in many such metals they vanish.", "Without a U, r²SCAN+rVV10 can turn an insulating oxide or halide with moments into a metal.", "r²SCAN+rVV10 can give a metal moments that are too large, or that the real one lacks, and can choose the wrong order."], "caution": "Some of these results are doubtful; see the notes after them.", "values": {"curie_temperature_K": null}, "structure": {"cell": {"a": 9.541, "c": 20.666}, "sites": [["Rb", "3a", 0, 0, 0], ["Pu", "9e", 0.5, 0, 0], ["I", "6c", 0, 0, 0.2479], ["I", "18h", 0.1524, 0.8476, 0.581]], "relaxed_in": "r²SCAN+rVV10", "starting_structure": "a calculated one from the Alexandria database"}, "ground_state": {"method": "r²SCAN+rVV10", "program": "dft", "energy_above_hull_meV_per_atom": 43, "magnetic_order": "ferromagnetic", "kind_of_order_is_decided_in_this_method": false}, "notes_on_the_results": {"notes": ["Because of the f moments of Pu, none of the figures below is given as a value.", "An oxide or a halide without a gap is often a false metal, whose couplings can be far from the real crystal's.", "In this calculation it is a metal. Its spins are Pu 5.66 μB, with what they induce around them. Spin–orbit coupling is left out, and the functional describes the f moments of Pu badly, so what follows may be far from the truth.", "The chief couplings in meV, each with the first atom's number of such neighbours: Pu–Pu +4.71 (4 at 4.77 Å), +0.06 (4 at 7.42 Å), +0.23 (4 at 9.54 Å), +0.05 (2 at 9.54 Å).", "All of one atom's couplings add up to: Pu +20.1 meV. The model fades them out between 7 and 14 Å, and each sum is of the faded ones, though the chief couplings are given whole.", "In the model this order is stable against every small turn, so no spiral, canting or other order lies lower.", "In a classical Monte Carlo (UppASD) it orders at 43 K, against 78 K in mean field. The Curie–Weiss temperature is +78 K.", "Magnons, by UppASD's linear spin-wave theory without anisotropy: their band is 11 meV wide, and the stiffness D of ħω = Dq² is 20 meV Å², the geometric mean of three principal values that run from 3.9 to 45. That is an exchange stiffness A of 0.25 pJ/m. The higher magnons would be broadened by the electrons' spin flips.", "The remaining notes are on the crystal's structure and ground state.", "The magnetic order is undecided, since the lowest states are too close to rank with confidence.", "The ground state's Fermi level lies less than 0.1 eV below a gap of about 0.4 eV, with 1 hole between them for every 12 atoms. DFT can miss strong correlation in the 5f bands of plutonium, so the real states at the Fermi level may be quite different."]}, "run_times": {"this_property": ["r²SCAN single point (12 atoms, 3×3×3 k-mesh, spin-polarised, light settings): 4.6 min on 4 vCPUs (Intel Xeon).", "r²SCAN single point with exchange couplings (12 atoms, 243 k-points, spin-polarised): 20 min on 32 vCPUs (Intel Xeon).", "UppASD, classical Heisenberg Monte Carlo temperature scan with the model's ground state and spin waves (3 spins and 93 couplings per cell, supercells of some thousands of spins): 23 s on 16 vCPUs (AMD EPYC).", "Together these used 11 vCPU-hours."]}}